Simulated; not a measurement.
{"formula": "HgAsO3", "space_group": "P-31m", "property": "Bader charges", "method": {"name": "r²SCAN, with Bader's analysis of the density", "program": "our DFT code", "known_error": "In our tests on over 100 crystals, our DFT code's and VASP's mean charges of an element differed by 0.01 e in the median, and by about 0.3 e at most, in perchlorates, where our DFT code's match a calculation with all the electrons."}, "notes": ["A Bader charge is not an oxidation state: in a salt it's usually smaller, and in an alloy it also counts how the atoms share the space.", "Our own script averages the atoms' charges, and gives any maximum of the density on a bond between two like atoms of a non-metal or metalloid to those atoms.", "The values leave out spin–orbit coupling.", "The remaining notes are on the crystal's structure and ground state.", "The gap in r²SCAN is typically 20 to 30% too narrow, by our tests."], "values": {"mean_charges_e": {"Hg": 0.68, "As": 2.87, "O": -1.18}, "mean_basin_volumes_Å3": {"Hg": 29.4, "As": 5.9, "O": 13.0}}, "structure": {"cell": {"a": 4.861, "c": 7.677}, "sites": [["Hg", "2e", 0, 0, 0.3335], ["As", "2c", "1/3", "2/3", 0], ["O", "6k", 0.3783, 0, 0.1335]], "relaxed_in": "r²SCAN", "starting_structure": "a calculated one from the Materials Project"}, "ground_state": {"method": "r²SCAN", "program": "our DFT code", "energy_above_hull_meV_per_atom": 0, "magnetic_order": "none"}, "notes_on_the_results": {"notes": ["The basins leave out 5% of the cell, where the density is under 0.001 electrons per bohr³."]}, "run_times": {"this_property": ["Our DFT code, r²SCAN single point with Bader charges (10 atoms, 320 k-points): 20 s on 4 vCPUs (Intel Xeon)."]}}